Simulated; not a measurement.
{"material": "amorphous SiO₂/largely crystalline HfO₂ with an oxide layer of 75% Al and 25% Ti", "family": "dipole layers between amorphous silica and largely crystalline hafnia", "design": {"dopant": "Al", "codopant": "Ti", "share": 25}, "added_cations_1e14_per_cm2": {"Al": 5.44, "Ti": 1.81}, "method": "Learned potentials made this structure. NEP89 quenched the two films, and PET-MAD relaxed them, and then, with every mass set to 25 u, melted the middle of the stack at 5000 K, held it at 3200 K for 4.5 ps, cooled it to 1400 K in 9 ps and then to 100 K, and relaxed it. r²SCAN at 500 eV (PAW, Γ point, dipole correction) then relaxed it for up to 12 steps, towards 0.12 eV/Å. Atoms tagged 0 stayed where the potentials put them, and those tagged 2 moved as one body. The undoped stacks' and crystalline oxides' values were calculated beforehand in the DFT code, with the same PAW files. A threshold shift is the vacuum step of a blank, which is the same stack with a layer of HfO₂, less this stack's.", "check_against_measurements": "This method missed its check: for six elements, differences between mean shifts were 0.32 V off, where 0.25 was allowed and predicting no change gives 0.44. That supports a large change's direction, and not its size. The other quantities are unchecked. Measured with Al alone, in other stacks: +40 mV for each 10¹⁴/cm² (Suarez-Segovia et al., IEEE Electron Device Letters), and +0.12 V for 0.56 nm of its oxide (Zheng et al., IEEE Transactions on Electron Devices, 2022). Measured with Ti alone, in other stacks: about +0.25 V for 1 nm of its oxide (Maeng et al., Applied Physics Letters 96, 082905, 2010).", "limits": "There is no silicon channel, gate metal or fixed charge, and the layer was put at the interface by hand. The potentials have no explicit long-range electrostatics. PET-MAD's energies favour large dipoles more than r²SCAN's do, so it probably exaggerates differences between layers. The slab's free faces can set its gap. The melt's height is fixed by an assumed volume for each oxide, which the added thickness mostly repeats.", "note": "This is one small glass. Its step scatters from glass to glass by 0.6 to 1.2 V, depending on the layer, so only the mean of many is a prediction. A state's shares are as the DFT code divides it among the atoms, and another division would give other shares.", "zero_of_the_shifts": "The blank only adds HfO₂ to HfO₂, which should shift nothing, yet its vacuum step lies 0.26 ± 0.05 V from that of the stack with no layer, for an unknown cause. So the zero of these shifts is unsure by about that much, and those from the blank were mostly more negative than the measured ones.", "threshold_shift_of_all_cells_V": {"mean": 0.167, "standard_error": 0.069, "cells": 128, "mean_from_the_stack_with_no_layer": 0.431}, "r2SCAN": {"vacuum_step_hafnia_less_silica_eV": -3.103, "slab_gap_eV": 3.143, "highest_filled_state_shares": {"O": 0.95, "Si": 0.03, "Hf": 0.0, "Al": 0.01, "Ti": 0.0}, "lowest_empty_state_shares": {"O": 0.39, "Si": 0.0, "Hf": 0.61, "Al": 0.0, "Ti": 0.0}, "threshold_shift_V": 2.013, "largest_force_left_eV_per_angstrom": 0.032, "dopants": {"Al": {"effective_coordination_number": 4.0, "oxygen_bond_angstrom": 1.778, "share_of_its_oxygens_on_Si": 0.38, "share_of_its_oxygens_on_Hf": 0.67}, "Ti": {"effective_coordination_number": 3.86, "oxygen_bond_angstrom": 1.823, "share_of_its_oxygens_on_Si": 0.5, "share_of_its_oxygens_on_Hf": 0.25}}, "Si_O_Si_bridges": 41, "oxygens_on_one_Si": 15, "O_O_bonds": 0}, "structure_from_the_learned_potentials": {"cell_angstrom": [10.5, 10.5, 29.0], "elements": "O O O Si O O Si Si O O O O O O Si O O Si Si O O O Si O O Si Si Si Si O O O Si Si O O O O O O O O O Si O Si O O O O O O Si Si Si O Si O Si O Si O O Si O Si Si O O O O O O O Hf Hf O O O Hf O O O Hf O Hf Hf O O O O Hf O Hf O O Hf O Hf O Hf O O Hf O Hf O O O O O O Hf O O O O Hf Hf Hf O O O O O Hf O Hf O O O Hf Hf Hf O O Hf O Hf O O O O O Al O O O O O O Al Al O Al O O Ti Al O O O Ti O Al", "tags": "010101000100110001111001111100000010100001110011001100111000000011110011212111122111122221111111211112222122122221112211222111121211211221221121111111111111111111111", "positions_angstrom": [[1.491, 1.993, 8.973], [2.11, 4.285, 10.332], [9.067, 2.102, 5.467], [8.66, 6.737, 14.613], [9.126, 8.83, 7.625], [9.933, 7.89, 14.554], [10.117, 4.784, 8.349], [3.852, 3.66, 6.636], [1.049, 8.034, 7.692], [5.363, 8.453, 10.236], [8.272, 7.332, 5.624], [5.706, 0.946, 8.194], [7.028, 1.819, 10.267], [0.219, 10.202, 9.138], [5.2, 6.271, 7.251], [8.322, 10.027, 5.43], [3.523, 3.583, 8.196], [1.026, 0.786, 10.042], [3.086, 3.779, 11.585], [4.201, 7.504, 13.574], [7.833, 8.273, 11.421], [2.605, 4.09, 5.724], [10.39, 8.672, 8.627], [2.046, 10.42, 10.961], [9.548, 6.448, 12.022], [9.565, 4.875, 11.521], [6.676, 9.213, 10.793], [0.757, 2.543, 12.546], [1.323, 4.971, 6.098], [8.034, 4.657, 5.821], [4.728, 7.453, 6.245], [4.507, 6.543, 8.698], [7.152, 0.854, 8.945], [3.943, 8.838, 6.541], [3.012, 7.588, 10.62], [4.949, 4.838, 6.546], [9.782, 4.8, 9.905], [9.481, 3.463, 7.645], [6.614, 1.457, 5.748], [8.233, 0.871, 7.726], [0.058, 4.29, 5.359], [7.395, 9.872, 9.516], [5.339, 4.932, 14.49], [4.068, 7.941, 9.409], [1.112, 4.947, 7.726], [1.286, 8.006, 6.079], [0.26, 1.682, 11.21], [3.729, 2.605, 10.611], [4.82, 10.1, 6.114], [6.773, 6.34, 7.512], [0.312, 4.094, 12.134], [10.01, 7.756, 9.872], [9.26, 3.594, 6.028], [5.319, 1.043, 6.604], [2.664, 3.054, 9.404], [4.877, 0.315, 17.809], [6.748, 1.419, 11.877], [9.29, 6.03, 7.709], [9.034, 8.709, 6.0], [0.013, 8.662, 5.351], [8.076, 6.075, 6.628], [2.578, 8.879, 5.69], [1.52, 6.485, 5.601], [8.101, 0.973, 6.103], [8.245, 7.262, 16.13], [1.052, 7.619, 14.28], [9.431, 7.94, 11.377], [1.526, 6.542, 13.175], [3.565, 8.89, 8.12], [4.25, 2.17, 6.208], [8.122, 1.448, 12.689], [2.351, 3.039, 12.819], [6.847, 5.351, 22.943], [2.371, 3.944, 19.731], [4.135, 5.588, 23.043], [4.178, 5.444, 19.171], [7.054, 9.347, 16.9], [5.263, 7.478, 18.946], [1.293, 0.97, 13.437], [4.252, 1.685, 23.082], [8.159, 0.236, 23.085], [7.279, 6.892, 13.839], [7.596, 4.07, 19.847], [4.481, 9.275, 19.191], [8.268, 4.677, 17.477], [6.917, 7.278, 22.256], [1.353, 3.544, 21.473], [5.214, 7.301, 23.476], [10.433, 3.468, 23.062], [8.811, 10.167, 18.316], [1.799, 7.372, 15.741], [0.888, 1.588, 15.304], [3.85, 5.128, 12.071], [3.47, 8.628, 15.519], [8.297, 1.315, 20.714], [5.158, 3.624, 19.4], [9.51, 9.058, 22.878], [2.707, 6.813, 19.874], [1.558, 3.77, 17.871], [8.242, 7.246, 18.747], [9.53, 1.432, 19.191], [7.976, 8.036, 23.649], [8.262, 6.161, 21.112], [9.125, 5.088, 22.636], [5.642, 1.935, 21.649], [6.598, 7.219, 17.405], [2.666, 2.094, 22.0], [4.845, 5.375, 21.228], [3.13, 8.59, 17.64], [2.281, 5.0, 22.48], [2.93, 10.477, 23.242], [8.434, 8.992, 21.167], [6.337, 3.856, 21.494], [1.898, 8.972, 13.871], [3.322, 9.685, 20.802], [10.313, 3.223, 18.848], [10.208, 6.748, 23.122], [4.125, 8.915, 22.712], [9.129, 9.157, 16.492], [9.651, 8.712, 19.53], [4.582, 3.635, 23.557], [5.443, 10.496, 23.202], [7.97, 3.275, 22.541], [7.624, 1.812, 18.026], [0.257, 7.075, 19.78], [9.121, 5.425, 19.298], [10.126, 0.258, 15.876], [9.336, 1.78, 22.419], [0.208, 5.515, 17.646], [0.157, 0.33, 23.03], [2.818, 5.402, 17.615], [6.57, 3.563, 17.977], [6.779, 0.095, 21.576], [1.648, 7.102, 18.046], [2.416, 2.124, 16.898], [2.828, 7.328, 22.938], [1.639, 0.198, 21.509], [5.7, 5.414, 17.651], [1.245, 6.806, 21.731], [5.75, 8.749, 21.309], [0.301, 1.852, 20.973], [10.432, 4.999, 21.024], [0.787, 8.774, 21.845], [0.409, 10.334, 19.736], [4.014, 1.311, 16.625], [0.063, 8.403, 17.607], [10.344, 9.021, 12.138], [7.558, 3.234, 14.853], [9.413, 5.346, 14.814], [3.459, 0.082, 15.49], [10.227, 2.598, 13.908], [8.554, 2.968, 13.4], [9.643, 4.644, 16.369], [5.238, 7.576, 15.848], [6.795, 0.236, 17.989], [6.179, 10.376, 11.815], [5.732, 2.355, 12.844], [3.111, 6.756, 12.253], [5.608, 6.643, 14.308], [0.258, 3.293, 16.267], [8.271, 4.179, 12.166], [6.31, 10.259, 19.604], [5.829, 3.23, 14.507], [5.252, 2.573, 16.288], [1.26, 9.995, 12.474]]}, "structure_after_r2SCAN": {"cell_angstrom": [10.5, 10.5, 29.0], "elements": "O O O Si O O Si Si O O O O O O Si O O Si Si O O O Si O O Si Si Si Si O O O Si Si O O O O O O O O O Si O Si O O O O O O Si Si Si O Si O Si O Si O O Si O Si Si O O O O O O O Hf Hf O O O Hf O O O Hf O Hf Hf O O O O Hf O Hf O O Hf O Hf O Hf O O Hf O Hf O O O O O O Hf O O O O Hf Hf Hf O O O O O Hf O Hf O O O Hf Hf Hf O O Hf O Hf O O O O O Al O O O O O O Al Al O Al O O Ti Al O O O Ti O Al", "tags": "010101000100110001111001111100000010100001110011001100111000000011110011212111122111122221111111211112222122122221112211222111121211211221221121111111111111111111111", "positions_angstrom": [[1.491, 1.993, 8.973], [2.17, 4.236, 10.373], [9.067, 2.102, 5.467], [8.737, 6.451, 14.362], [9.126, 8.83, 7.625], [10.007, 7.631, 14.411], [10.117, 4.784, 8.349], [3.852, 3.66, 6.636], [1.049, 8.034, 7.692], [5.368, 8.397, 10.238], [8.272, 7.332, 5.624], [5.706, 0.946, 8.194], [7.042, 1.797, 10.275], [0.187, 10.201, 9.129], [5.2, 6.271, 7.251], [8.322, 10.027, 5.43], [3.523, 3.583, 8.196], [1.05, 0.752, 10.001], [3.18, 3.661, 11.568], [4.282, 7.338, 13.414], [7.853, 8.241, 11.402], [2.605, 4.09, 5.724], [10.39, 8.672, 8.627], [2.084, 10.341, 10.86], [9.523, 6.374, 12.041], [9.59, 4.787, 11.513], [6.684, 9.163, 10.763], [0.819, 2.464, 12.506], [1.323, 4.971, 6.098], [8.034, 4.657, 5.821], [4.728, 7.453, 6.245], [4.507, 6.543, 8.698], [7.152, 0.854, 8.945], [3.943, 8.838, 6.541], [3.0, 7.557, 10.575], [4.949, 4.838, 6.546], [9.822, 4.781, 9.912], [9.481, 3.463, 7.645], [6.614, 1.457, 5.748], [8.233, 0.871, 7.726], [0.058, 4.29, 5.359], [7.386, 9.861, 9.505], [5.34, 4.738, 14.423], [4.069, 7.939, 9.384], [1.112, 4.947, 7.726], [1.286, 8.006, 6.079], [0.302, 1.623, 11.186], [3.743, 2.486, 10.564], [4.82, 10.1, 6.114], [6.773, 6.34, 7.512], [0.329, 4.011, 12.148], [10.026, 7.718, 9.86], [9.26, 3.594, 6.028], [5.319, 1.043, 6.604], [2.679, 3.023, 9.39], [4.949, 0.003, 17.647], [6.744, 1.332, 11.846], [9.29, 6.03, 7.709], [9.034, 8.709, 6.0], [0.013, 8.662, 5.351], [8.076, 6.075, 6.628], [2.578, 8.879, 5.69], [1.52, 6.485, 5.601], [8.101, 0.973, 6.103], [8.31, 6.921, 15.909], [1.127, 7.399, 14.122], [9.441, 7.88, 11.356], [1.605, 6.35, 12.995], [3.565, 8.89, 8.12], [4.25, 2.17, 6.208], [8.105, 1.315, 12.674], [2.402, 2.978, 12.808], [6.886, 4.984, 22.732], [2.423, 3.612, 19.542], [4.174, 5.221, 22.832], [4.255, 5.129, 18.954], [7.116, 9.003, 16.705], [5.328, 7.132, 18.734], [1.437, 0.821, 13.339], [4.29, 1.319, 22.872], [8.198, -0.13, 22.874], [7.32, 6.62, 13.646], [7.666, 3.705, 19.654], [4.538, 8.924, 18.993], [8.338, 4.36, 17.293], [6.955, 6.912, 22.046], [1.392, 3.177, 21.263], [5.252, 6.934, 23.265], [10.472, 3.102, 22.851], [8.857, 9.819, 18.121], [1.882, 7.091, 15.559], [0.949, 1.309, 15.186], [4.026, 4.985, 11.984], [3.563, 8.374, 15.336], [8.346, 0.943, 20.51], [5.229, 3.291, 19.206], [9.548, 8.692, 22.667], [2.774, 6.497, 19.667], [1.615, 3.467, 17.69], [8.306, 6.905, 18.543], [9.572, 1.088, 18.978], [8.014, 7.67, 23.439], [8.301, 5.794, 20.901], [9.164, 4.721, 22.426], [5.681, 1.568, 21.439], [6.68, 6.866, 17.192], [2.704, 1.728, 21.79], [4.884, 5.008, 21.017], [3.189, 8.294, 17.456], [2.32, 4.634, 22.269], [2.968, 10.111, 23.031], [8.473, 8.625, 20.957], [6.376, 3.49, 21.284], [1.964, 8.765, 13.748], [3.37, 9.342, 20.594], [10.374, 2.891, 18.684], [10.247, 6.381, 22.912], [4.163, 8.548, 22.501], [9.182, 8.837, 16.269], [9.696, 8.358, 19.312], [4.621, 3.269, 23.346], [5.482, 10.129, 22.992], [8.009, 2.908, 22.33], [7.69, 1.464, 17.833], [0.308, 6.725, 19.58], [9.187, 5.078, 19.101], [10.222, -0.058, 15.734], [9.375, 1.413, 22.209], [0.27, 5.203, 17.451], [0.196, -0.036, 22.819], [2.88, 5.087, 17.418], [6.642, 3.23, 17.777], [6.818, -0.272, 21.366], [1.711, 6.798, 17.831], [2.48, 1.813, 16.748], [2.867, 6.962, 22.727], [1.677, -0.168, 21.298], [5.767, 5.071, 17.446], [1.284, 6.439, 21.52], [5.788, 8.383, 21.098], [0.338, 1.489, 20.769], [10.482, 4.649, 20.829], [0.826, 8.408, 21.635], [0.466, 9.983, 19.523], [4.089, 1.016, 16.48], [0.1, 8.062, 17.403], [10.382, 8.933, 12.125], [7.584, 3.075, 14.797], [9.497, 5.062, 14.604], [3.6, -0.189, 15.31], [10.264, 2.368, 13.819], [8.602, 2.832, 13.343], [9.699, 4.365, 16.17], [5.303, 7.298, 15.686], [6.865, -0.118, 17.8], [6.16, 10.303, 11.795], [5.712, 2.264, 12.77], [3.189, 6.586, 12.105], [5.657, 6.419, 14.13], [0.298, 2.998, 16.127], [8.301, 4.052, 12.123], [6.383, 9.885, 19.405], [5.848, 3.052, 14.438], [5.3, 2.306, 16.181], [1.356, 9.848, 12.376]]}, "run_times": ["melt and quench of 2 cells with the learned potential PET-MAD, 64 runs (165 atoms): 2,324 to 6,083 s each on 4 vCPUs (AMD EPYC, Intel Xeon).", "r²SCAN relaxation, 128 runs (165 atoms): 109 to 715 s each on 16 vCPUs (AMD EPYC, Intel Xeon).", "HSE06 single point, 4 runs (165 atoms): 461 to 932 s each on 16 vCPUs (AMD EPYC, Intel Xeon)."]}